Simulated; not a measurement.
{"formula": "MgGa2O4", "space_group": "P4_122", "property": "Raman spectrum", "method": {"name": "harmonic modes at Γ, from force constants, Born charges and Raman tensors by perturbation theory in r²SCAN, with Placzek's formula for a powder's areas at 532 nm and 300 K, off resonance", "program": "The DFT code, with our own scripts for the modes, their symmetries and their areas", "known_error": "In our tests on 40 insulators, half of 110 measured Raman lines were met within 1.4%, and nine in ten within 7%; the line of largest area was the one that is measured strongest in 8 of 10 crystals (whose spectra we took from memory), and no efficiency was set against a measured one."}, "notes": ["Strongest means of largest area. Widths aren't calculated, and a narrow line may stand taller.", "Only a few kinds of bond are examined in naming a mode's motion, so it may also stretch others.", "Stability away from Γ wasn't calculated.", "The remaining notes are on the crystal's structure and ground state.", "The gap in r²SCAN is typically 20 to 30% too narrow, by our tests."], "caution": "Some of these results are doubtful; see the notes after them.", "values": {"lines_allowed_by_symmetry": 50, "strongest_line_cm-1": 562, "strongest_line_percent_of_area": 20, "strongest_line_efficiency_1e-9_per_cm_per_sr": 14, "total_efficiency_1e-9_per_cm_per_sr": 73, "lines": [{"frequency_cm-1": 137, "symmetry": "B1", "area_percent_of_strongest": "<1", "kinetic_energy_and_motion": "Ga 89%"}, {"frequency_cm-1": 146, "symmetry": "A1", "area_percent_of_strongest": 7, "kinetic_energy_and_motion": "Ga 81%"}, {"frequency_cm-1": 151, "symmetry": "B2", "area_percent_of_strongest": 4, "kinetic_energy_and_motion": "Ga 76%"}, {"frequency_cm-1": 160, "symmetry": "E", "area_percent_of_strongest": "<1", "kinetic_energy_and_motion": "Ga 80%"}, {"frequency_cm-1": 189, "symmetry": "B1", "area_percent_of_strongest": "<1", "kinetic_energy_and_motion": "Ga 43%, Mg 41%, O 16%"}, {"frequency_cm-1": 192, "symmetry": "B2", "area_percent_of_strongest": 1, "kinetic_energy_and_motion": "Ga 82%"}, {"frequency_cm-1": 200, "symmetry": "E", "area_percent_of_strongest": "<1", "kinetic_energy_and_motion": "Ga 88%"}, {"frequency_cm-1": 208, "symmetry": "B1", "area_percent_of_strongest": "<1", "kinetic_energy_and_motion": "Ga 84%, O 16%"}, {"frequency_cm-1": 209, "symmetry": "E", "area_percent_of_strongest": "<1", "kinetic_energy_and_motion": "Ga 84%, O 16%"}, {"frequency_cm-1": 215, "symmetry": "E", "area_percent_of_strongest": 2, "kinetic_energy_and_motion": "Ga 77%"}, {"frequency_cm-1": 244, "symmetry": "E", "area_percent_of_strongest": "<1", "kinetic_energy_and_motion": "Ga 59%, Mg 33%"}, {"frequency_cm-1": 252, "symmetry": "B2", "area_percent_of_strongest": 2, "kinetic_energy_and_motion": "Ga 75%, O 16%"}, {"frequency_cm-1": 263, "symmetry": "A1", "area_percent_of_strongest": 15, "kinetic_energy_and_motion": "Ga 82%"}, {"frequency_cm-1": 287, "symmetry": "E", "area_percent_of_strongest": "<1", "kinetic_energy_and_motion": "Mg 45%, Ga 29%, O 25%"}, {"frequency_cm-1": 309, "symmetry": "B2", "area_percent_of_strongest": "<1", "kinetic_energy_and_motion": "Mg 64%, O 22%"}, {"frequency_cm-1": 328, "symmetry": "B1", "area_percent_of_strongest": "<1", "kinetic_energy_and_motion": "Ga 48%, Mg 30%, O 22%"}, {"frequency_cm-1": 335, "symmetry": "E", "area_percent_of_strongest": "<1", "kinetic_energy_and_motion": "O 92%"}, {"frequency_cm-1": 336, "symmetry": "A1", "area_percent_of_strongest": 22, "kinetic_energy_and_motion": "O 59%, Mg 32%"}, {"frequency_cm-1": 348, "symmetry": "E", "area_percent_of_strongest": "<1", "kinetic_energy_and_motion": "O 81%"}, {"frequency_cm-1": 355, "symmetry": "B2", "area_percent_of_strongest": "<1", "kinetic_energy_and_motion": "O 98%"}, {"frequency_cm-1": 362, "symmetry": "A1", "area_percent_of_strongest": 20, "kinetic_energy_and_motion": "O 65%, Mg 22%"}, {"frequency_cm-1": 382, "symmetry": "E", "area_percent_of_strongest": "<1", "kinetic_energy_and_motion": "O 61%, Ga 22%, Mg 17%"}, {"frequency_cm-1": 412, "symmetry": "B2", "area_percent_of_strongest": 5, "kinetic_energy_and_motion": "O 71%, Mg 24%"}, {"frequency_cm-1": 415, "symmetry": "E", "area_percent_of_strongest": "<1", "kinetic_energy_and_motion": "Mg 57%, Ga 25%, O 18%"}, {"frequency_cm-1": 421, "symmetry": "B1", "area_percent_of_strongest": "<1", "kinetic_energy_and_motion": "O 81%, Mg 16%"}, {"frequency_cm-1": 424, "symmetry": "A1", "area_percent_of_strongest": 34, "kinetic_energy_and_motion": "O 79%, Mg 20%"}, {"frequency_cm-1": 431, "symmetry": "B2", "area_percent_of_strongest": "<1", "kinetic_energy_and_motion": "O 73%, Ga 26%; stretches Ga–O"}, {"frequency_cm-1": 432, "symmetry": "E", "area_percent_of_strongest": "<1", "kinetic_energy_and_motion": "O 74%, Mg 22%"}, {"frequency_cm-1": 441, "symmetry": "B1", "area_percent_of_strongest": "<1", "kinetic_energy_and_motion": "O 90%; stretches Ga–O"}, {"frequency_cm-1": 442, "symmetry": "E", "area_percent_of_strongest": "<1", "kinetic_energy_and_motion": "O 52%, Mg 37%"}, {"frequency_cm-1": 470, "symmetry": "E", "area_percent_of_strongest": 4, "kinetic_energy_and_motion": "O 84%"}, {"frequency_cm-1": 495, "symmetry": "B1", "area_percent_of_strongest": 2, "kinetic_energy_and_motion": "O 88%; stretches Ga–O"}, {"frequency_cm-1": 495, "symmetry": "E", "area_percent_of_strongest": "<1", "kinetic_energy_and_motion": "O 93%; stretches Ga–O"}, {"frequency_cm-1": 504, "symmetry": "B2", "area_percent_of_strongest": "<1", "kinetic_energy_and_motion": "Mg 83%"}, {"frequency_cm-1": 513, "symmetry": "E", "area_percent_of_strongest": "<1", "kinetic_energy_and_motion": "O 91%; stretches Ga–O"}, {"frequency_cm-1": 533, "symmetry": "B2", "area_percent_of_strongest": 3, "kinetic_energy_and_motion": "O 95%"}, {"frequency_cm-1": 535, "symmetry": "A1", "area_percent_of_strongest": 8, "kinetic_energy_and_motion": "O 91%"}, {"frequency_cm-1": 540, "symmetry": "E", "area_percent_of_strongest": "<1", "kinetic_energy_and_motion": "O 72%, Mg 23%"}, {"frequency_cm-1": 549, "symmetry": "B1", "area_percent_of_strongest": 3, "kinetic_energy_and_motion": "O 89%"}, {"frequency_cm-1": 562, "symmetry": "A1", "area_percent_of_strongest": 100, "kinetic_energy_and_motion": "O 93%"}, {"frequency_cm-1": 564, "symmetry": "B1", "area_percent_of_strongest": 9, "kinetic_energy_and_motion": "O 93%; stretches Ga–O"}, {"frequency_cm-1": 588, "symmetry": "A1", "area_percent_of_strongest": 32, "kinetic_energy_and_motion": "O 92%; stretches Ga–O"}, {"frequency_cm-1": 588, "symmetry": "E", "area_percent_of_strongest": "<1", "kinetic_energy_and_motion": "O 90%; stretches Ga–O"}, {"frequency_cm-1": 589, "symmetry": "B2", "area_percent_of_strongest": 2, "kinetic_energy_and_motion": "O 93%; stretches Ga–O"}, {"frequency_cm-1": 611, "symmetry": "E", "area_percent_of_strongest": 95, "kinetic_energy_and_motion": "O 96%; stretches Ga–O"}, {"frequency_cm-1": 637, "symmetry": "B1", "area_percent_of_strongest": 31, "kinetic_energy_and_motion": "O 94%; stretches Ga–O"}, {"frequency_cm-1": 689, "symmetry": "E", "area_percent_of_strongest": 4, "kinetic_energy_and_motion": "O 95%; stretches Ga–O"}, {"frequency_cm-1": 717, "symmetry": "B2", "area_percent_of_strongest": "<1", "kinetic_energy_and_motion": "O 99%; stretches Ga–O"}, {"frequency_cm-1": 722, "symmetry": "E", "area_percent_of_strongest": "<1", "kinetic_energy_and_motion": "O 92%; stretches Ga–O"}, {"frequency_cm-1": 736, "symmetry": "A1", "area_percent_of_strongest": 94, "kinetic_energy_and_motion": "O 100%; stretches Ga–O"}], "optical_modes_by_where_symmetry_allows_them": {"Raman": "9A1 + 10B1 + 11B2", "infrared": "11A2", "Raman and infrared": "20E"}, "mean_electronic_permittivity": 3.56}, "structure": {"cell": {"a": 5.849, "c": 8.264}, "sites": [["Mg", "4a", 0, 0.2448, 0], ["Ga", "4b", 0.5, 0.2427, 0], ["Ga", "4c", 0.2533, 0.2533, 0.375], ["O", "8d", 0.0106, 0.2579, 0.751], ["O", "8d", 0.258, 0.4865, 0.9899]], "relaxed_in": "r²SCAN", "starting_structure": "a calculated one from the Open Quantum Materials Database"}, "ground_state": {"method": "r²SCAN", "program": "dft", "energy_above_hull_meV_per_atom": 0, "magnetic_order": "none"}, "notes_on_the_results": {"notes": ["The line at 611 cm⁻¹ is 95% as strong as the strongest, so a small error could make them change places.", "In the vibration at 562 cm⁻¹, with the largest move of an atom taken as 0.1 Å, the first-order changes of length include −0.01 to +0.08 Å for Ga–O (1.86 to 2.01 Å long, and changing most at 1.96) and −0.07 to −0.02 Å for Mg–O (2.04 to 2.07 Å long, and changing most at 2.04).", "Polar modes are given at their transverse frequencies, with only the Raman area that is scattered within about 15 cm⁻¹ of those. Their longitudinal and oblique waves scatter at other frequencies, up to 748 cm⁻¹, and are left out of the lines, the total and the shares."]}, "run_times": {"this_property": ["r²SCAN DFPT Γ-point phonons, permittivity and Born charges with their ground state (28 atoms, 36 k-points, further k-points of its own for the field's response): 76 s on 16 vCPUs (AMD EPYC).", "r²SCAN DFPT Raman tensors and χ⁽²⁾ with their ground state (28 atoms, 18 k-points, 48-point k-mesh for the density and further k-points of its own for the field's response): 2.5 min on 16 vCPUs (AMD EPYC).", "Together these used 60 vCPU-minutes."]}}